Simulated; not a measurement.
{"material": "WS₂ on GaSe", "family": "stacked monolayers of unlike semiconductors", "design": {"first": "GaSe", "second": "WS2"}, "what": "The band offsets of one monolayer on another. The barrier for an electron is the second sheet's conduction edge less the first's, and for a hole the first's valence edge less the second's. Where a sheet's two faces are of different elements, the one named last faces the other sheet. A polar sheet's free structure may be given either way up. No sheet's stability was tested. Structures are Cartesian, in Å.", "method": "Each free sheet is relaxed in r²SCAN+rVV10 within its structure type, after a rough relaxation in PBEsol. Its band edges against the vacuum are HSE06's, with r²SCAN's shift by spin–orbit coupling. A slightly strained common cell, relaxed in r²SCAN+rVV10, adds the dipole that joining makes. It stands for a twisted or incommensurate stack, on which the spacing and binding depend. The sheets' mixing of states and screening of each other are left out, as are excitons, and an alloy is one ordered cell. All is in VASP, without spin polarisation.", "check_against_measurements": {"summary": "No barrier for electrons was scored against a measurement in this family. Five between dichalcogenides of Mo, W or Pt were missed by 0.07 eV on average (Baranowski 2017, Li 2021, Catanzaro 2023, Zhao 2024, Zhang 2025). The one that was found for another sheet, from MoS₂ into BN, is converted from two measurements for holes that disagree (Xing 2020, Huberich 2026), and the calculation is 1.3 eV under their mean. The barrier for holes failed its check, mostly through doubtful measurements that it missed by up to 2.8 eV, as from WSe₂ into SnS₂ (Zribi 2019). It was 0.4 to 0.5 eV too small into BN from three dichalcogenides (Ulstrup 2019, Sushko 2020, Magorrian 2022), and 0.4 too large from MoSe₂ into PbI₂ (Xiao 2020). From WS₂ into GaS it is 0.97 eV, against 0.58 for stoichiometric GaS and 0.92 for a sulphur-poor film (Lu 2021). The least change below is a guess from those misses. No binding energy was checked.", "properties": {"barrier for electrons": {"bar": "unchecked", "least_change_taken_as_resolved": "0.6 eV"}}, "failed": {"barrier for holes": "an error in a change of 1.12 eV, against a bar of 0.35 and 1.07 for predicting no change, mostly through three doubtful measurements among nine"}}, "caution": "Some of these results are doubtful; see the notes after them.", "first": {"name": "GaSe", "formula": "GaSe", "structure_type": "like GaSe, with pairs of bonded cations", "edges_against_the_facing_vacuum_eV": {"r2SCAN": {"valence": -6.069, "conduction": -3.491}, "HSE06": {"valence": -6.356, "conduction": -3.353}, "HSE06_with_spin_orbit_shift": {"valence": -6.333, "conduction": -3.35}}, "edges_in_this_cell's_zone": ["0.28 Å⁻¹ from Γ", "Γ"], "gap_eV": 2.983, "least_direct_gap_eV": 3.05, "vacuum_rise_from_far_to_facing_side_eV": 0.0, "before_relaxing": {"symbols": ["Se", "Ga", "Ga", "Se"], "cell": [[3.7268, 0.0, 0.0], [-1.8634, 3.227503, 0.0], [0.0, 0.0, 18.655148]], "positions": [[0.0, 2.151669, 7.0], [0.0, 0.0, 8.107574], [0.0, 0.0, 10.547574], [0.0, 2.151669, 11.655148]]}, "relaxed": {"symbols": ["Se", "Ga", "Ga", "Se"], "cell": [[3.751026, 0.0, 0.0], [-1.875513, 3.248484, 0.0], [0.0, 0.0, 18.760122]], "positions": [[-0.0, 2.165656, 7.0], [-0.0, 0.0, 8.164081], [-0.0, 0.0, 10.596041], [-0.0, 2.165656, 11.760122]]}}, "second": {"name": "WS2", "formula": "WS2", "structure_type": "trigonal prisms, like MoS₂", "edges_against_the_facing_vacuum_eV": {"r2SCAN": {"valence": -5.894, "conduction": -3.929}, "HSE06": {"valence": -6.093, "conduction": -3.777}, "HSE06_with_spin_orbit_shift": {"valence": -5.878, "conduction": -3.834}}, "edges_in_this_cell's_zone": ["K", "K"], "gap_eV": 2.044, "least_direct_gap_eV": 2.044, "vacuum_rise_from_far_to_facing_side_eV": -0.0, "before_relaxing": {"symbols": ["S", "W", "S"], "cell": [[3.1702, 0.0, 0.0], [-1.5851, 2.745474, 0.0], [0.0, 0.0, 17.166287]], "positions": [[0.0, 1.830316, 7.0], [0.0, 0.0, 8.583144], [0.0, 1.830316, 10.166287]]}, "relaxed": {"symbols": ["S", "W", "S"], "cell": [[3.173337, 0.0, 0.0], [-1.586668, 2.74819, 0.0], [0.0, 0.0, 17.126216]], "positions": [[-0.0, 1.832127, 7.0], [-0.0, 0.0, 8.563108], [-0.0, 1.832127, 10.126216]]}}, "alignment": "type I, with both carriers lowest in WS₂", "barriers_from_first_into_second_eV": {"electron": -0.435, "hole": -0.504}, "stack": {"principal_strains": [[-0.0115, -0.0115], [0.0119, 0.0119]], "spacing_A": 3.518, "rigid_binding_meV_per_A2": 14.82, "rise_of_second_sheet_by_the_dipole_eV": 0.049, "before_relaxing": {"symbols": ["Se", "Ga", "Ga", "Se", "Se", "Ga", "Ga", "Se", "Se", "Ga", "Ga", "Se", "S", "W", "S", "S", "W", "S", "S", "W", "S", "S", "W", "S"], "cell": [[6.42226, 0.0, 0.0], [-3.21113, 5.561841, 0.0], [0.0, 0.0, 25.225338]], "positions": [[2.140753, 3.707894, 7.0], [0.0, 3.707894, 8.164081], [0.0, 3.707894, 10.596041], [2.140753, 3.707894, 11.760122], [2.140753, 0.0, 7.0], [0.0, 0.0, 8.164081], [0.0, 0.0, 10.596041], [2.140753, 0.0, 11.760122], [-1.070377, 1.853947, 7.0], [3.21113, 1.853947, 8.164081], [3.21113, 1.853947, 10.596041], [-1.070377, 1.853947, 11.760122], [0.310001, 2.023947, 18.225338], [-1.295565, 2.95092, 16.66223], [0.310001, 2.023947, 15.099122], [3.521131, 2.023947, 18.225338], [1.915565, 2.95092, 16.66223], [3.521131, 2.023947, 15.099122], [-1.295564, 4.804867, 18.225338], [0.31, 0.17, 16.66223], [-1.295564, 4.804867, 15.099122], [1.915566, 4.804867, 18.225338], [3.52113, 0.17, 16.66223], [1.915566, 4.804867, 15.099122]]}, "relaxed": {"symbols": ["Se", "Ga", "Ga", "Se", "Se", "Ga", "Ga", "Se", "Se", "Ga", "Ga", "Se", "S", "W", "S", "S", "W", "S", "S", "W", "S", "S", "W", "S"], "cell": [[6.42226, 0.0, 0.0], [-3.21113, 5.561841, 0.0], [0.0, 0.0, 25.406068]], "positions": [[2.14072, 3.708362, 7.000278], [2.7e-05, 3.70799, 8.181196], [0.000244, 3.707352, 10.606173], [2.142171, 3.703565, 11.786991], [2.140794, 0.000287, 7.000733], [-0.00026, 0.000258, 8.181245], [-0.000835, 0.000468, 10.606439], [2.143294, 0.005985, 11.781609], [5.352367, 1.854331, 7.0], [3.211706, 1.854516, 8.181052], [3.212071, 1.854895, 10.602507], [5.348898, 1.854306, 11.789109], [0.310316, 2.024177, 18.405271], [-1.295648, 2.948214, 16.854234], [0.313887, 2.023852, 15.302463], [3.520081, 2.023991, 18.404864], [1.915991, 2.95183, 16.853787], [3.519871, 2.022938, 15.299939], [-1.29637, 4.803867, 18.406068], [0.310263, 0.170102, 16.855099], [-1.296514, 4.799017, 15.308124], [1.914755, 4.805531, 18.405559], [3.519854, 0.169994, 16.854716], [1.914753, 4.808632, 15.305017]]}}, "notes_on_the_results": {"warnings": ["One barrier is too near zero for this method to settle the type of alignment."]}, "run_times": ["r²SCAN+rVV10 relaxation of a free sheet in VASP, on 9×9 k-points (4 atoms): 320 s on 16 vCPUs (AMD EPYC).", "r²SCAN and HSE06 bands of a free sheet in VASP, on 12×12 k-points (4 atoms): 232 s on 16 vCPUs (AMD EPYC).", "r²SCAN bands of a free sheet with spin–orbit coupling in VASP, on 24×24 k-points (4 atoms): 278 s on 16 vCPUs (AMD EPYC).", "r²SCAN+rVV10 relaxation of a free sheet in VASP, on 10×10 k-points (3 atoms): 177 s on 16 vCPUs (AMD EPYC).", "r²SCAN and HSE06 bands of a free sheet in VASP, on 18×18 k-points (3 atoms): 328 s on 16 vCPUs (AMD EPYC).", "r²SCAN bands of a free sheet with spin–orbit coupling in VASP, on 36×36 k-points (3 atoms): 400 s on 16 vCPUs (AMD EPYC).", "r²SCAN+rVV10 search for the stack's spacing in VASP, on 4×4 k-points (24 atoms): 598 s on 16 vCPUs (AMD EPYC).", "r²SCAN+rVV10 relaxation of the stack in VASP, on 4×4 k-points (24 atoms): 1,126 s on 16 vCPUs (AMD EPYC).", "r²SCAN+rVV10 energy and dipole of the stack in VASP, on 4×4 k-points (24 atoms): 216 s on 16 vCPUs (AMD EPYC).", "r²SCAN+rVV10 energy and dipole of the stack's lower sheet in VASP, on 4×4 k-points (12 atoms): 138 s on 16 vCPUs (AMD EPYC).", "r²SCAN+rVV10 energy and dipole of the stack's upper sheet in VASP, on 4×4 k-points (12 atoms): 181 s on 16 vCPUs (AMD EPYC)."]}